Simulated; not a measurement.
{"formula": "CaO", "space_group": "Fm-3m", "property": "the gap and the moments in a hybrid functional", "method": {"name": "a hybrid functional, starting from the crystal as relaxed in r²SCAN", "program": "dft", "settings": {"hybrid": "r2SCANh"}, "run_in": "r²SCANh", "as_run": ["The DFT code calculated the crystal as relaxed in r²SCAN, with no atom moved, in r²SCANh, which has 10% exact exchange at every range, with the rest of exchange and correlation from r²SCAN."], "in_general": "Bands and any moments are made self-consistent in the hybrid from the ground state's magnetic order, with atoms held and without spin–orbit coupling. The less a crystal screens, the more exact exchange it needs. In our tests against 125 nonmagnetic solids' measured gaps, HSE06 was mostly nearer where PBE0 gave under 5 eV, which averaged 0.5 too wide. PBE0 was nearer above. Beyond 6.5 eV both fell short. The DFT code gives the levels and the moments, and our own scripts find the band edges among them."}, "notes": ["The DFT code calculated the crystal as relaxed in r²SCAN, with no atom moved, in r²SCANh, which has 10% exact exchange at every range, with the rest of exchange and correlation from r²SCAN."], "values": {"band_gap_by_r²SCANh_in_eV": 5.08}, "structure": {"cell": {"a": 4.795}, "sites": [["Ca", "4a", 0, 0, 0], ["O", "4b", 0.5, 0.5, 0.5]], "relaxed_in": "r²SCAN", "starting_structure": "a measured one from the Crystallography Open Database"}, "notes_on_the_results": {"notes": ["Band gap (r²SCANh): 5.08 eV, indirect, from Γ to X. The least direct gap is 5.48 eV, at X. r²SCAN's own gap is 4.20 eV, and its least direct gap is 4.57 eV."]}, "run_times": {"this_calculation": ["r²SCANh single point (2 atoms, 6×6×6 k-mesh): 2 s on 16 vCPUs (Intel Xeon)."]}}